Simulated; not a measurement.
{"formula": "Ti2Ir2BiAs", "space_group": "Pm", "property": "point defect", "of": {"defect": "P on As's site", "site": ["As", "1a", 0.9938, 0, 0.5134]}, "method": {"name": "HSE06 supercell at one k-point, with the atoms held where r²SCAN left them after a search in PBEsol, and corrected for its size", "program": "VASP 6.6.1, with our DFT code for the band gap and the permittivities, and pydefect 0.10.1 for the correction"}, "notes": ["An electron that might trap itself beside it wasn't sought. Only the nearest neighbours are listed, so longer bonds may be left out.", "The remaining notes are on the crystal's structure and ground state.", "With spin–orbit coupling a gap in r²SCAN is usually too narrow, so it needn't be nearer the real one than the gap without."], "caution": "The crystal's structure or ground state is in some doubt; see the notes after the results.", "values": {"host_band_gap_eV": 1.24, "stable_charges": [0], "transition_levels": []}, "structure": {"cell": {"a": 10.539, "b": 4.289, "c": 10.606, "beta": 109.55}, "sites": [["Ti", "1a", 0, 0, 0], ["Ti", "1a", 0.2403, 0, 0.7553], ["Ti", "1a", 0.489, 0, 0.5099], ["Ti", "1a", 0.748, 0, 0.2739], ["Ti", "1b", 0.1194, 0.5, 0.3985], ["Ti", "1b", 0.3729, 0.5, 0.1353], ["Ti", "1b", 0.6128, 0.5, 0.8787], ["Ti", "1b", 0.8736, 0.5, 0.635], ["Ir", "1a", 0.0018, 0, 0.7563], ["Ir", "1a", 0.238, 0, 0.5174], ["Ir", "1a", 0.5071, 0, 0.2729], ["Ir", "1a", 0.7437, 0, 0.0078], ["Ir", "1b", 0.1239, 0.5, 0.1172], ["Ir", "1b", 0.3595, 0.5, 0.8732], ["Ir", "1b", 0.604, 0.5, 0.6242], ["Ir", "1b", 0.8728, 0.5, 0.4009], ["Bi", "1a", 0.2441, 0, 0.2622], ["Bi", "1a", 0.4926, 0, 0.0118], ["Bi", "1a", 0.7433, 0, 0.7555], ["Bi", "1b", 0.8746, 0.5, 0.1407], ["As", "1a", 0.9938, 0, 0.5134], ["As", "1b", 0.1202, 0.5, 0.8783], ["As", "1b", 0.3651, 0.5, 0.6342], ["As", "1b", 0.6203, 0.5, 0.39]], "relaxed_in": "r²SCAN", "starting_structure": "a calculated one from the Open Quantum Materials Database"}, "ground_state": {"method": "r²SCAN", "program": "our DFT code", "energy_above_hull_meV_per_atom": 69, "magnetic_order": "none"}, "notes_on_the_results": {"notes": ["Charges from +2 to −2 were calculated, in a supercell of 72 atoms whose images lie 10.5 Å apart. There, at one mean-value k-point, away from Γ, VASP relaxed 17 defect structures with PBEsol, and then, with r²SCAN, the best at each charge that the defect held. A relaxation stops, often at its first step in the second functional, once it is predicted to gain under 4 meV more in the first or 8 meV in the second, and that gain is counted. One that runs out of steps may have up to 50 meV left. The size correction (after Kumagai and Oba) uses a static permittivity of 27. Of three sites it is on the one that is lowest at a charge of 0, by 0.01 and 0.07 eV in PBEsol. Its other charges were started only there, and on another site its levels may differ. Of the four sites that As has, only three were calculated.", "VASP then ran HSE06 on one of the defect's structures and on the perfect cell, with the atoms held. Those are the states that were stable in r²SCAN or might become so, and the hybrid hasn't tested any other charge. The valence-band top is the perfect cell's highest level, moved by r²SCAN's step from its k-point to the true top, and the gap of 1.2 eV is HSE06's by our DFT code. These values leave out spin–orbit coupling, which narrows the ground state's gap by 0.12 eV.", "The defect is neutral at every Fermi level, with no level found in the gap. No positive state was found to be stable in the gap. No negative state was found to be stable in the gap.", "Counting from the valence-band top, the study from r²SCAN's energies, in the same gap, has no level in the gap.", "At a charge of 0, it has 4 Ir at 2.48 to 2.51 Å and 6 Ti at 2.94 to 2.98 Å, where As had 4 Ir at 2.55 to 2.58 Å and 6 Ti at 2.96 to 2.99 Å.", "The remaining notes are on the crystal's structure and ground state.", "The ground state's band edges weren't searched for again with spin–orbit coupling, so its gap with that may be too wide.", "Spin–orbit coupling narrows the gap in r²SCAN little, if at all. In our tests on such compounds of Pb, Bi or Po, that gap was typically 20 to 30% narrower than HSE06's, which may itself be too wide."], "on_the_method": {"known_error": "This sort of defect wasn't checked systematically, but donors' levels deeper than 0.1 eV were 0.3 eV from measured ones on average, and anion vacancies' 0.5 eV."}}, "run_times": {"this_property": ["Our DFT code, r²SCAN single point (24 atoms, 24 k-points): 58 s on 4 vCPUs (Intel Xeon).", "Our DFT code, HSE06 single point with band energies (24 atoms, 48 k-points, bands at 1 k-point): 7.2 min on 32 vCPUs (Intel Xeon).", "Our DFT code, r²SCAN single point with band energies (24 atoms, 48 k-points, bands at 4 k-points): 12 s on 16 vCPUs (AMD EPYC).", "Our DFT code, r²SCAN DFPT Γ-point phonons, permittivity and Born charges with their ground state (24 atoms, 63 k-points, 250-point k-mesh for the density and further k-points of its own for the field's response): 12 min on 16 vCPUs (AMD EPYC).", "pydefect, finite-size charge corrections, 12 runs: 2 to 4 s each on 4 vCPUs (AMD EPYC), summing to 36 s.", "Its runs, timed or not, include those on the perfect crystal, and the semilocal search for the defect's structures."]}}